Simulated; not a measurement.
{"series": "Crystals in Pnma with 4 Ge and 4 X in the primitive cell: Hall coefficients", "what_changes": "the element X, and at times its site or the structure's type", "about": "These values are gathered from the members' own records, and the series may have further members that aren't given here. A pair of members is compared in the methods that have both. The methods disagree on it if two put it in opposite orders, each by more than any stated margin, and it's otherwise too close to tell if one is within that margin. Signs are counted likewise. A percentage is null where the mean size is within the margin. Agreement between methods doesn't show that they're right.", "quantities": [{"quantity": "the mean weak-field Hall coefficient at 295 K, for equal mean free paths, in 1e-10 m³/C", "methods_and_checks": ["Plane-wave PAW DFT, on perfect crystals at zero pressure, some of which may really be disordered, or stable only at another pressure or temperature. The main method is r²SCAN. Every method takes the main one's 0 K lattice. The transport is semiclassical, and the scattering isn't calculated: all states are assumed to have equal paths. The mean is a third of the Hall tensor's trace, and is negative for electrons. Our Hall coefficients missed their lab check, which was fixed beforehand for equal paths. In 15 nonmagnetic compounds at room temperature, two of them silicides and none an aluminide, the main method's differed from the measured ones by a median 59%, with one sign wrong, and 5 of 14 elements' signs were wrong too. For equal times the compounds' differed by 57%, with no sign wrong. With the phonons' own scattering they differed by 39%, with no sign wrong, in the 14 that gave a value. Most of the measurements are of films or were read off figures, and three doubtful ones were left out. Other studies of three of our worst misses, which we looked for only afterwards, differ from those used by up to tenfold and lie nearer to ours, so these figures may overstate our errors up to twofold."], "members": [{"member": "RhGe (Pnma)", "note": "For a field along at least one axis, the Hall coefficient's sign depends on the scattering. In r²SCAN its ρλ differs 4.2-fold between directions, so a polycrystal's Hall coefficient can lie far from this mean.", "r²SCAN": 2.38, "PBEsol": 2.45, "LAK": 2.6, "HSE06": 2.56, "r²SCAN with spin–orbit coupling": 2.33}, {"member": "PdGe (Pnma)", "note": "For a field along at least one axis, the Hall coefficient's sign depends on the scattering. In r²SCAN its bands' parts of the mean Hall coefficient for equal paths nearly cancel, so unequal scattering could change even its sign.", "r²SCAN": -1.2, "PBEsol": -1.19, "LAK": -1.21, "HSE06": -1.27, "r²SCAN with spin–orbit coupling": -1.18}, {"member": "IrGe (Pnma)", "note": "In r²SCAN its ρλ differs 2.3-fold between directions, so a polycrystal's Hall coefficient can lie far from this mean.", "r²SCAN": 1.55, "PBEsol": 1.45, "LAK": 1.7, "HSE06": 1.72, "r²SCAN with spin–orbit coupling": 1.92}, {"member": "PtGe (Pnma)", "note": "The mean Hall coefficient's sign depends on the scattering: r²SCAN's for equal paths is the opposite of that for equal times and the phonons' own scattering in r²SCAN, and so may be wrong. In r²SCAN its bands' parts of the mean Hall coefficient for equal paths nearly cancel, so unequal scattering could change even its sign.", "r²SCAN": -1.02, "PBEsol": -1.05, "LAK": -0.972, "HSE06": -1.03, "r²SCAN with spin–orbit coupling": -0.734}], "agreement": {"margin": 0.05, "all methods": {"on_each_member's_sign": {"agree": 4, "disagree": 0}, "on_each_pair's_order": {"agree": 6, "disagree": 0}}, "PBEsol against r²SCAN": {"on_each_member's_sign": {"agree": 4, "disagree": 0}, "on_each_pair's_order": {"agree": 6, "disagree": 0}, "mean_difference": -0.0125, "mean_absolute_difference_as_percent_of_the_mean_size": 3.4, "mean_absolute_difference_in_changes_between_members_as_percent_of_their_mean_size": 4.1}, "LAK against r²SCAN": {"on_each_member's_sign": {"agree": 4, "disagree": 0}, "on_each_pair's_order": {"agree": 6, "disagree": 0}, "mean_difference": 0.102, "mean_absolute_difference_as_percent_of_the_mean_size": 7.0, "mean_absolute_difference_in_changes_between_members_as_percent_of_their_mean_size": 6.0}, "HSE06 against r²SCAN": {"on_each_member's_sign": {"agree": 4, "disagree": 0}, "on_each_pair's_order": {"agree": 6, "disagree": 0}, "mean_difference": 0.0675, "mean_absolute_difference_as_percent_of_the_mean_size": 7.0, "mean_absolute_difference_in_changes_between_members_as_percent_of_their_mean_size": 7.0}, "r²SCAN with spin–orbit coupling against r²SCAN": {"on_each_member's_sign": {"agree": 4, "disagree": 0}, "on_each_pair's_order": {"agree": 6, "disagree": 0}, "mean_difference": 0.157, "mean_absolute_difference_as_percent_of_the_mean_size": 11.8, "mean_absolute_difference_in_changes_between_members_as_percent_of_their_mean_size": 11.5}}}, {"quantity": "the mean weak-field Hall coefficient at 295 K, for equal relaxation times, in 1e-10 m³/C", "methods_and_checks": ["Plane-wave PAW DFT, on perfect crystals at zero pressure, some of which may really be disordered, or stable only at another pressure or temperature. The main method is r²SCAN. Every method takes the main one's 0 K lattice. The transport is semiclassical, and the scattering isn't calculated: all states are assumed to have equal times. The mean is a third of the Hall tensor's trace, and is negative for electrons. Our Hall coefficients missed their lab check, which was fixed beforehand for equal paths. In 15 nonmagnetic compounds at room temperature, two of them silicides and none an aluminide, the main method's differed from the measured ones by a median 59%, with one sign wrong, and 5 of 14 elements' signs were wrong too. For equal times the compounds' differed by 57%, with no sign wrong. With the phonons' own scattering they differed by 39%, with no sign wrong, in the 14 that gave a value. Most of the measurements are of films or were read off figures, and three doubtful ones were left out. Other studies of three of our worst misses, which we looked for only afterwards, differ from those used by up to tenfold and lie nearer to ours, so these figures may overstate our errors up to twofold."], "members": [{"member": "RhGe (Pnma)", "note": "For a field along at least one axis, the Hall coefficient's sign depends on the scattering. In r²SCAN its ρλ differs 4.2-fold between directions, so a polycrystal's Hall coefficient can lie far from this mean.", "r²SCAN": 1.73, "PBEsol": 1.92, "LAK": 1.79, "HSE06": 1.68, "r²SCAN with spin–orbit coupling": 1.66}, {"member": "PdGe (Pnma)", "note": "For a field along at least one axis, the Hall coefficient's sign depends on the scattering. In r²SCAN its bands' parts of the mean Hall coefficient for equal paths nearly cancel, so unequal scattering could change even its sign.", "r²SCAN": -0.797, "PBEsol": -0.756, "LAK": -0.824, "HSE06": -0.936, "r²SCAN with spin–orbit coupling": -0.729}, {"member": "IrGe (Pnma)", "note": "In r²SCAN its ρλ differs 2.3-fold between directions, so a polycrystal's Hall coefficient can lie far from this mean.", "r²SCAN": 0.902, "PBEsol": 0.79, "LAK": 0.941, "HSE06": 1.07, "r²SCAN with spin–orbit coupling": 1.22}, {"member": "PtGe (Pnma)", "note": "The mean Hall coefficient's sign depends on the scattering: r²SCAN's for equal paths is the opposite of that for equal times and the phonons' own scattering in r²SCAN, and so may be wrong. In r²SCAN its bands' parts of the mean Hall coefficient for equal paths nearly cancel, so unequal scattering could change even its sign.", "r²SCAN": 0.464, "PBEsol": 0.571, "LAK": 0.458, "HSE06": 0.193, "r²SCAN with spin–orbit coupling": 0.974}], "agreement": {"margin": 0.05, "all methods": {"on_each_member's_sign": {"agree": 4, "disagree": 0}, "on_each_pair's_order": {"agree": 6, "disagree": 0}}, "PBEsol against r²SCAN": {"on_each_member's_sign": {"agree": 4, "disagree": 0}, "on_each_pair's_order": {"agree": 6, "disagree": 0}, "mean_difference": 0.0565, "mean_absolute_difference_as_percent_of_the_mean_size": 11.6, "mean_absolute_difference_in_changes_between_members_as_percent_of_their_mean_size": 12.1}, "LAK against r²SCAN": {"on_each_member's_sign": {"agree": 4, "disagree": 0}, "on_each_pair's_order": {"agree": 6, "disagree": 0}, "mean_difference": 0.0165, "mean_absolute_difference_as_percent_of_the_mean_size": 3.4, "mean_absolute_difference_in_changes_between_members_as_percent_of_their_mean_size": 3.8}, "HSE06 against r²SCAN": {"on_each_member's_sign": {"agree": 4, "disagree": 0}, "on_each_pair's_order": {"agree": 6, "disagree": 0}, "mean_difference": -0.073, "mean_absolute_difference_as_percent_of_the_mean_size": 16.1, "mean_absolute_difference_in_changes_between_members_as_percent_of_their_mean_size": 17.5}, "r²SCAN with spin–orbit coupling against r²SCAN": {"on_each_member's_sign": {"agree": 4, "disagree": 0}, "on_each_pair's_order": {"agree": 6, "disagree": 0}, "mean_difference": 0.206, "mean_absolute_difference_as_percent_of_the_mean_size": 24.8, "mean_absolute_difference_in_changes_between_members_as_percent_of_their_mean_size": 24.8}}}, {"quantity": "the mean weak-field Hall coefficient at 295 K, for the phonons' own scattering, in 1e-10 m³/C", "methods_and_checks": ["Plane-wave PAW DFT, on perfect crystals at zero pressure, some of which may really be disordered, or stable only at another pressure or temperature. The main method is r²SCAN. The linearised Boltzmann equation was solved at 295 K, at each functional's own 0 K lattice and without spin–orbit coupling, with harmonic phonons and their couplings from density-functional perturbation theory. It leaves out thermal expansion, anharmonicity, defects and all other scattering. The mean is a third of the Hall tensor's trace, and is negative for electrons. Our Hall coefficients missed their lab check, which was fixed beforehand for equal paths. In 15 nonmagnetic compounds at room temperature, two of them silicides and none an aluminide, the main method's differed from the measured ones by a median 59%, with one sign wrong, and 5 of 14 elements' signs were wrong too. For equal times the compounds' differed by 57%, with no sign wrong. With the phonons' own scattering they differed by 39%, with no sign wrong, in the 14 that gave a value. Most of the measurements are of films or were read off figures, and three doubtful ones were left out. Other studies of three of our worst misses, which we looked for only afterwards, differ from those used by up to tenfold and lie nearer to ours, so these figures may overstate our errors up to twofold."], "members": [{"member": "RhGe (Pnma)", "note": "In r²SCAN its ρλ differs 4.2-fold between directions, so a polycrystal's Hall coefficient can lie far from this mean.", "r²SCAN": 3.85}, {"member": "PdGe (Pnma)", "r²SCAN": -1.22}, {"member": "IrGe (Pnma)", "note": "In r²SCAN its ρλ differs 2.3-fold between directions, so a polycrystal's Hall coefficient can lie far from this mean.", "r²SCAN": 1.79}, {"member": "PtGe (Pnma)", "r²SCAN": 0.497}]}, {"quantity": "the transverse magnetoresistance at 295 K, in 10 T and for a path of 10 nm, in %", "methods_and_checks": ["Plane-wave PAW DFT, on perfect crystals at zero pressure, some of which may really be disordered, or stable only at another pressure or temperature. The main method is r²SCAN. Every method takes the main one's 0 K lattice. The transport is semiclassical, and the scattering isn't calculated: all states are assumed to have equal paths. It's a mean over three axes at right angles, and has no lab check."], "members": [{"member": "RhGe (Pnma)", "r²SCAN": 1.2, "PBEsol": 1.2, "LAK": 1.2, "HSE06": 1.4, "r²SCAN with spin–orbit coupling": 1.8}, {"member": "PdGe (Pnma)", "r²SCAN": 1.3, "PBEsol": 1.3, "LAK": 1.3, "HSE06": 1.3, "r²SCAN with spin–orbit coupling": 1.5}, {"member": "IrGe (Pnma)", "r²SCAN": 1.2, "PBEsol": 1.2, "LAK": 1.1, "HSE06": 0.89, "r²SCAN with spin–orbit coupling": 1.4}, {"member": "PtGe (Pnma)", "r²SCAN": 1.2, "PBEsol": 1.2, "LAK": 1.2, "HSE06": 1.2, "r²SCAN with spin–orbit coupling": 1.4}], "agreement": {"margin": 0.01, "all methods": {"on_each_member's_sign": {"agree": 4, "disagree": 0}, "on_each_pair's_order": {"agree": 2, "disagree": 1, "too_close_to_tell": 3}}, "PBEsol against r²SCAN": {"on_each_member's_sign": {"agree": 4, "disagree": 0}, "on_each_pair's_order": {"agree": 3, "disagree": 0, "too_close_to_tell": 3}, "mean_difference": 0.0, "mean_absolute_difference_as_percent_of_the_mean_size": 0.0, "mean_absolute_difference_in_changes_between_members_as_percent_of_their_mean_size": 0.0}, "LAK against r²SCAN": {"on_each_member's_sign": {"agree": 4, "disagree": 0}, "on_each_pair's_order": {"agree": 3, "disagree": 0, "too_close_to_tell": 3}, "mean_difference": -0.025, "mean_absolute_difference_as_percent_of_the_mean_size": 2.0, "mean_absolute_difference_in_changes_between_members_as_percent_of_their_mean_size": 100.0}, "HSE06 against r²SCAN": {"on_each_member's_sign": {"agree": 4, "disagree": 0}, "on_each_pair's_order": {"agree": 2, "disagree": 1, "too_close_to_tell": 3}, "mean_difference": -0.0275, "mean_absolute_difference_as_percent_of_the_mean_size": 10.4, "mean_absolute_difference_in_changes_between_members_as_percent_of_their_mean_size": 510.0}, "r²SCAN with spin–orbit coupling against r²SCAN": {"on_each_member's_sign": {"agree": 4, "disagree": 0}, "on_each_pair's_order": {"agree": 2, "disagree": 1, "too_close_to_tell": 3}, "mean_difference": 0.3, "mean_absolute_difference_as_percent_of_the_mean_size": 24.5, "mean_absolute_difference_in_changes_between_members_as_percent_of_their_mean_size": 400.0}}}]}